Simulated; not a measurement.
{"formula": "KBiMgI6", "space_group": "P312", "property": "effective masses", "method": {"name": "r²SCAN+rVV10 without spin–orbit coupling or phonons, as the bare bands' conductivity masses, averaged over each edge's carriers at 300 K", "program": "The DFT code and BoltzTraP2 26.3.1"}, "notes": ["A carrier's mass is the harmonic mean over directions.", "The distance to the next band is the least at one k-point, among the states within 0.1 eV of the edge.", "Spin–orbit coupling on its heavy atoms can change the masses markedly.", "Coordinates of k are in the reciprocal axes of the conventional cell.", "The remaining notes are on the crystal's structure and ground state.", "Without spin–orbit coupling, the gap in r²SCAN+rVV10 of a compound of Pb, Bi or Po can be far wider than the real one, as it is in PbTe and Bi₂Te₃.", "With spin–orbit coupling a gap in r²SCAN+rVV10 is usually too narrow, so it needn't be nearer the real one than the gap without."], "caution": "Some of these results are doubtful; see the notes after them.", "values": {"electron_mass_mₑ": 0.99, "electron_masses_by_direction_mₑ": {"in the ab plane": 1.1, "along c": 0.77}, "electron_density_of_states_mass_mₑ": 1.8, "effective_density_of_conduction_states_at_300_K_per_cm3": 6.2e+19, "conduction_bottom_at": "near k = (0.67, −0.33, 0.17)", "distance_to_the_next_conduction_band_eV": 0.2, "hole_mass_mₑ": 4.1, "hole_masses_by_direction_mₑ": {"in the ab plane": 4.0, "along c": 4.4}, "hole_density_of_states_mass_mₑ": 8.9, "effective_density_of_valence_states_at_300_K_per_cm3": 6.6e+20, "valence_top_at": "near k = (0.33, −0.15, 0.39)", "distance_to_the_next_valence_band_eV": 0.01}, "structure": {"cell": {"a": 7.701, "c": 7.421}, "sites": [["K", "1a", 0, 0, 0], ["Bi", "1d", "1/3", "2/3", 0.5], ["Mg", "1f", "2/3", "1/3", 0.5], ["I", "6l", 0.3738, 0.0158, 0.2662]], "relaxed_in": "r²SCAN+rVV10", "starting_structure": "a calculated one from the Alexandria database"}, "ground_state": {"method": "r²SCAN+rVV10", "program": "dft", "energy_above_hull_meV_per_atom": 29, "magnetic_order": "none"}, "notes_on_the_results": {"on_the_method": {"known_error": "We have no test on bands as narrow as its holes', whose masses depend strongly on the functional, and whose real carriers often hop as small polarons."}}, "run_times": {"this_property": ["r²SCAN+rVV10 single point with band energies, 2 runs (9 atoms, 3×3×3 k-mesh): 10 s (bands at 2 k-points) and 18 s (bands at 24 k-points) on 4 vCPUs (Intel Xeon).", "r²SCAN+rVV10 single point with band energies, 4 runs (9 atoms, 3×3×3 k-mesh): from 12 s (bands at 142 k-points) to 67 s (bands at 320 k-points) on 16 vCPUs, summing to 2.7 min.", "BoltzTraP2, band interpolation and Boltzmann transport (9 atoms, 8 bands, 394 irreducible k-points): 5 s on 4 vCPUs (AMD EPYC).", "Together these used 45 vCPU-minutes."]}}